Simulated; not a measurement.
{"formula": "AcCuUS5", "space_group": "C2/c", "property": "Bader charges", "method": {"name": "r²SCAN+rVV10, with Bader's analysis of the density", "program": "our DFT code", "known_error": "In our tests on over 100 crystals, our DFT code's and VASP's mean charges of an element differed by 0.01 e in the median, and by about 0.3 e at most, in perchlorates, where our DFT code's match a calculation with all the electrons."}, "notes": ["Sites are numbered by element in the order of the structure's list, and are given only where an element's atoms differ by 0.05 e or more.", "A Bader charge is not an oxidation state: in a salt it's usually smaller, and in an alloy it also counts how the atoms share the space.", "Our own script averages the atoms' charges, and gives any maximum of the density on a bond between two like atoms of a non-metal or metalloid to those atoms.", "The values leave out spin–orbit coupling.", "The remaining notes are on the crystal's structure and ground state.", "The ground state's two gaps alone don't show whether spin–orbit coupling has inverted the bands.", "r²SCAN+rVV10 puts Cu's and Ag's filled d levels too high, so such a compound's gap is typically 0.6 to 1.1 eV too narrow, and can close.", "With spin–orbit coupling a gap in r²SCAN+rVV10 is usually too narrow, unless the bands are inverted, so it needn't be nearer the real one than the gap without."], "values": {"mean_charges_e": {"Cu": 0.6, "Ac": 2.13, "U": 2.17, "S": -0.98}, "charges_of_unlike_sites_e": {"S1": -0.96, "S2": -0.95, "S3": -1.02}, "mean_basin_volumes_Å3": {"Cu": 13.7, "Ac": 25.2, "U": 17.5, "S": 27.4}}, "structure": {"cell": {"a": 8.016, "b": 11.236, "c": 9.017, "beta": 107.83}, "sites": [["Cu", "4e", 0, 0.3228, 0.25], ["Ac", "4e", 0, 0.6299, 0.25], ["U", "4a", 0, 0, 0], ["S", "4e", 0, 0.8944, 0.25], ["S", "8f", 0.1233, 0.196, 0.118], ["S", "8f", 0.1811, 0.4281, 0.4554]], "relaxed_in": "r²SCAN+rVV10", "starting_structure": "a calculated one from the Alexandria database"}, "ground_state": {"method": "r²SCAN+rVV10", "program": "our DFT code", "energy_above_hull_meV_per_atom": 150, "magnetic_order": "none"}, "run_times": {"this_property": ["Our DFT code, r²SCAN+rVV10 single point with Bader charges (16 atoms, 96 k-points): 18 s on 16 vCPUs (AMD EPYC)."]}}